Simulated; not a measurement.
{"formula": "PbV6O11", "space_group": "Cc", "property": "electric field gradients and quadrupole couplings", "method": {"name": "r²SCAN+U (U = 1 eV on V)", "program": "dft", "known_error": "In our tests on 74 crystals, none a known magnet or with a U, 83 quadrupole couplings lay typically 10% from the measured ones, but small ones can be far off, and in four salts with nearly degenerate d orbitals Fe's Mössbauer splittings were mostly 1.6 to 3 times too large."}, "notes": ["The gradients are for atoms at rest. Vzz is the tensor's principal value of largest size. A coupling is the size of eQVzz/h, for the isotope's tabulated quadrupole moment Q (Stone, IAEA, INDC(NDS)-0833, 2021). A site's number counts its element's sites in the structure's order.", "Spin–orbit coupling is left out, which can move the gradients at and beside Pb. In our tests it moved some heavy elements' by next to nothing, and Bi's in Bi₂Se₃ by over half.", "We haven't compared a gradient at Pb with measurement, so the known error doesn't cover it.", "The gradients are those of the magnetic state, whose order, uneven filling of the orbitals or slight distortion can give a site a gradient or an asymmetry that the structure's symmetry forbids. Where it makes a site's atoms differ, the largest is given. An NQR line leaves out the hyperfine field of that order, which would split it.", "The remaining notes are on the crystal's structure and ground state.", "In our tests on oxides, the gap in r²SCAN with a U missed measured ones by 0.5 eV on average, and was about as often too wide as too narrow.", "r²SCAN+U can choose the wrong magnetic order, or give one to a crystal that really has none.", "With a U, an order of the d orbitals can distort a crystal far more than it really does."], "caution": "Some of these results are doubtful; see the notes after them.", "structure": {"cell": {"a": 5.866, "b": 10.027, "c": 13.143, "beta": 90.28}, "sites": [["Pb", "4a", 0, 0.1699, 0], ["V", "4a", 0.0018, 0.1646, 0.5294], ["V", "4a", 0.0033, 0.0031, 0.2725], ["V", "4a", 0.0036, 0.4991, 0.4169], ["V", "4a", 0.2531, 0.2501, 0.272], ["V", "4a", 0.2623, 0.254, 0.7716], ["V", "4a", 0.494, 0.0004, 0.1264], ["O", "4a", 0.0024, 0.3323, 0.1969], ["O", "4a", 0.0054, 0.351, 0.5235], ["O", "4a", 0.0072, 0.3232, 0.8562], ["O", "4a", 0.0125, 0.1671, 0.6823], ["O", "4a", 0.2306, 0.419, 0.0262], ["O", "4a", 0.2382, 0.092, 0.8549], ["O", "4a", 0.2473, 0.0842, 0.1945], ["O", "4a", 0.2515, 0.4093, 0.6976], ["O", "4a", 0.2687, 0.0824, 0.5215], ["O", "4a", 0.271, 0.4137, 0.357], ["O", "4a", 0.4974, 0.3298, 0.8636]], "relaxed_in": "r²SCAN+U (U = 1 eV on V)", "starting_structure": "a measured one from the Crystallography Open Database"}, "values": {"sites": {"Pb": {"Vzz_1e21_V_per_m2": -20.7, "asymmetry": 0.18}, "V1": {"Vzz_1e21_V_per_m2": -6.02, "asymmetry": 0.35, "Vzz_axis": "towards a neighbouring O", "isotope": "51V", "quadrupole_coupling_size_MHz": 7.57, "highest_NQR_line_MHz": 1.6}, "V2": {"Vzz_1e21_V_per_m2": 5.39, "asymmetry": 0.72, "Vzz_axis": "at 77° to its shortest bond (to O)", "isotope": "51V", "quadrupole_coupling_size_MHz": 6.77, "highest_NQR_line_MHz": 1.37}, "V3": {"Vzz_1e21_V_per_m2": 8.18, "asymmetry": 0.23, "Vzz_axis": "at 67° to its shortest bond (to O)", "isotope": "51V", "quadrupole_coupling_size_MHz": 10.3, "highest_NQR_line_MHz": 2.19}, "V4": {"Vzz_1e21_V_per_m2": -5.27, "asymmetry": 0.51, "Vzz_axis": "towards a neighbouring O", "isotope": "51V", "quadrupole_coupling_size_MHz": 6.63, "highest_NQR_line_MHz": 1.38}, "V5": {"Vzz_1e21_V_per_m2": 4.9, "asymmetry": 0.74, "Vzz_axis": "at 35° to its shortest bond (to O)", "isotope": "51V", "quadrupole_coupling_size_MHz": 6.17, "highest_NQR_line_MHz": 1.25}, "V6": {"Vzz_1e21_V_per_m2": -6.52, "asymmetry": 0.61, "Vzz_axis": "towards a neighbouring O", "isotope": "51V", "quadrupole_coupling_size_MHz": 8.2, "highest_NQR_line_MHz": 1.69}, "O1": {"Vzz_1e21_V_per_m2": 1.83, "asymmetry": 0.63, "isotope": "17O", "quadrupole_coupling_size_MHz": 1.13, "highest_NQR_line_MHz": 0.318}, "O2": {"Vzz_1e21_V_per_m2": 4.55, "asymmetry": 0.73, "isotope": "17O", "quadrupole_coupling_size_MHz": 2.81, "highest_NQR_line_MHz": 0.779}, "O3": {"Vzz_1e21_V_per_m2": 1.15, "asymmetry": 0.92, "isotope": "17O", "quadrupole_coupling_size_MHz": 0.71, "highest_NQR_line_MHz": 0.19}, "O4": {"Vzz_1e21_V_per_m2": 3.16, "asymmetry": 0.45, "isotope": "17O", "quadrupole_coupling_size_MHz": 1.96, "highest_NQR_line_MHz": 0.566}, "O5": {"Vzz_1e21_V_per_m2": 3.51, "asymmetry": 0.43, "isotope": "17O", "quadrupole_coupling_size_MHz": 2.17, "highest_NQR_line_MHz": 0.63}, "O6": {"Vzz_1e21_V_per_m2": 1.86, "asymmetry": 0.28, "isotope": "17O", "quadrupole_coupling_size_MHz": 1.15, "highest_NQR_line_MHz": 0.34}, "O7": {"Vzz_1e21_V_per_m2": 1.66, "asymmetry": 0.74, "isotope": "17O", "quadrupole_coupling_size_MHz": 1.03, "highest_NQR_line_MHz": 0.284}, "O8": {"Vzz_1e21_V_per_m2": -1.97, "asymmetry": 0.75, "isotope": "17O", "quadrupole_coupling_size_MHz": 1.22, "highest_NQR_line_MHz": 0.337}, "O9": {"Vzz_1e21_V_per_m2": 3.1, "asymmetry": 0.7, "isotope": "17O", "quadrupole_coupling_size_MHz": 1.92, "highest_NQR_line_MHz": 0.534}, "O10": {"Vzz_1e21_V_per_m2": -1.7, "asymmetry": 0.31, "isotope": "17O", "quadrupole_coupling_size_MHz": 1.05, "highest_NQR_line_MHz": 0.31}, "O11": {"Vzz_1e21_V_per_m2": 2.81, "asymmetry": 0.6, "isotope": "17O", "quadrupole_coupling_size_MHz": 1.74, "highest_NQR_line_MHz": 0.491}}}, "ground_state": {"method": "r²SCAN+U", "program": "dft", "energy_above_hull_meV_per_atom": 7, "magnetic_order": "ferrimagnetic"}, "notes_on_the_results": {"notes": ["By Löwdin's projections, V1's d orbitals hold 3.20 electrons, and dxy + dx²−y² − (dxz + dyz)/2 − dz² is −0.39, with z along the axis of Vzz; V3's d orbitals hold 3.23 electrons, and dxy + dx²−y² − (dxz + dyz)/2 − dz² is +0.33, with z along the axis of Vzz; V6's d orbitals hold 3.24 electrons, and dxy + dx²−y² − (dxz + dyz)/2 − dz² is −0.62, with z along the axis of Vzz. These counts move charge from anions to cations, so they compare only between sites with like neighbours, and to about 0.03 electron. A positive imbalance makes Vzz more positive, but uneven p orbitals, which aren't counted, often outweigh it.", "Where the asymmetry is near 1, Vzz's sign and axis say little.", "The remaining notes are on the crystal's structure and ground state.", "The crystal's relaxation began in space group P6_3mc with 36 atoms in the primitive cell, and didn't keep that symmetry.", "The electrons with a U may settle in several states, and this is the lowest that a search found in this cell.", "The ground state's band edges weren't searched for again with spin–orbit coupling, so its gap with that may be too wide."]}, "run_times": {"this_property": ["r²SCAN+U single point with electric field gradients (36 atoms, 120 k-points, spin-polarised): 2.6 min on 16 vCPUs (AMD EPYC).", "r²SCAN+U single point (36 atoms, 120 k-points, spin-polarised): 3.1 min on 16 vCPUs (AMD EPYC).", "Together these used 92 vCPU-minutes."]}}